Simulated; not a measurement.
{"formula": "SrAlGeF", "space_group": "P4/nmm", "property": "Seebeck coefficient against doping and temperature", "of": {"carriers": "electrons"}, "method": {"name": "Boltzmann equation at a constant relaxation time, on r²SCAN's bands with spin–orbit coupling", "program": "The DFT code and BoltzTraP2 26.3.1", "known_error": "In our tests on six undoped semimetals at 300 K, it had the wrong sign in four, and missed the measured coefficients by 9 to 177 μV/K. In later tests with the DFT code on ScAs and WSi₂, whose bands overlap by over 1 eV, it had the right signs, and missed their small coefficients by up to 7 μV/K. In our tests on 18 doped crystals with gaps under 1 eV in r²SCAN, it missed 76 measured coefficients by 24 μV/K in the median, and nine in ten by under 100."}, "notes": ["BoltzTraP2 interpolated the bands from 541 k-points that symmetry leaves distinct, and misses further points near the edges by about 3 meV.", "Each mass is that of one parabolic band with as many electrons and the same conductivity or Seebeck coefficient. Those are of the electrons alone, and count the undoped crystal's own among them.", "While one sign of carrier conducts, the coefficient depends on how the relaxation time changes with energy, and not on its length. The second set of values has scattering in proportion to the density of states, which in doped crystals missed measurements by more, nearly always falling short, and sometimes had the wrong sign. Among undoped semimetals it had the measured sign in CoSi, NbP, NbAs, TaAs and ScAs, but on r²SCAN's bands not in Fe₂VAl.", "Doping only moves the Fermi level in the static crystal's bands, which is crude at 10²¹ per cm³. Phonon drag and polarons are left out, and whether the crystal can be so doped or so heated isn't calculated."], "caution": "Some of these results are doubtful; see the notes after them.", "structure": {"origin_choice": 2, "cell": {"a": 4.107, "c": 9.396}, "sites": [["Sr", "2c", 0.25, 0.25, 0.3519], ["Al", "2a", 0.75, 0.25, 0], ["Ge", "2c", 0.25, 0.25, 0.8327], ["F", "2b", 0.75, 0.25, 0.5]], "relaxed_in": "r²SCAN", "starting_structure": "a calculated one, made by putting other elements into a structure from the Materials Project or the Crystallography Open Database and relaxing it with the learned potential PET-OMat"}, "values": {"net_doping_per_cm3": [1e+18, 1e+19, 1e+20, 1e+21], "seebeck_coefficient_microvolt_per_K": {"300 K": [42, 38, -4, -26], "600 K": [52, 49, 13, -49], "900 K": [46, 43, 12, -67]}, "seebeck_coefficient_with_scattering_by_density_of_states_microvolt_per_K": {"300 K": [-88, -88, -61, -24], "600 K": [-53, -53, -44, -40], "900 K": [-37, -37, -38, -50]}, "seebeck_coefficient_by_axis_microvolt_per_K": {"a": {"300 K": [42, 38, -4, -26], "600 K": [53, 49, 13, -49], "900 K": [46, 43, 12, -67]}, "c": {"300 K": [15, 16, 29, -2], "600 K": [11, 10, 2, -13], "900 K": [-20, -21, -31, -26]}}, "conductivity_over_relaxation_time_1e18_per_ohm_m_s": {"300 K": [15, 15, 15, 77], "600 K": [21, 20, 19, 77], "900 K": [27, 26, 26, 78]}, "conductivity_over_relaxation_time_by_axis_1e18_per_ohm_m_s": {"a": {"300 K": [23, 22, 22, 110], "600 K": [31, 31, 29, 120], "900 K": [40, 40, 38, 120]}, "c": {"300 K": [0.2, 0.2, 0.17, 0.55], "600 K": [0.18, 0.18, 0.17, 0.52], "900 K": [0.19, 0.19, 0.19, 0.49]}}, "undoped_seebeck_coefficient_microvolt_per_K": {"300 K": 43, "600 K": 53, "900 K": 46}, "undoped_seebeck_coefficient_with_scattering_by_density_of_states_microvolt_per_K": {"300 K": -88, "600 K": -53, "900 K": -37}, "undoped_seebeck_coefficient_by_axis_microvolt_per_K": {"a": {"300 K": 43, "600 K": 53, "900 K": 46}, "c": {"300 K": 15, "600 K": 11, "900 K": -20}}, "undoped_conductivity_over_relaxation_time_1e18_per_ohm_m_s": {"300 K": 15, "600 K": 21, "900 K": 27}, "undoped_conductivity_over_relaxation_time_by_axis_1e18_per_ohm_m_s": {"a": {"300 K": 23, "600 K": 31, "900 K": 40}, "c": {"300 K": 0.2, "600 K": 0.18, "900 K": 0.19}}, "undoped_carriers_of_each_sign_per_cm3": {"300 K": 6.5e+19, "600 K": 1.1e+20, "900 K": 1.6e+20}, "fermi_level_above_the_conduction_band_bottom_eV": {"300 K": [0.04, 0.05, 0.08, 0.52], "600 K": [0.07, 0.08, 0.11, 0.52], "900 K": [0.1, 0.1, 0.14, 0.52]}, "conductivity_mass_in_electron_masses": {"300 K": [0.2, 0.21, 0.25, 0.37], "600 K": [0.27, 0.28, 0.3, 0.37], "900 K": [0.31, 0.32, 0.33, 0.36]}, "seebeck_mass_in_electron_masses": {"300 K": [0.54, 0.53, 0.38, 0.87], "600 K": [0.43, 0.42, 0.41, 0.82], "900 K": [0.47, 0.47, 0.48, 0.77]}, "highest_power_factor_over_relaxation_time_1e10_W_per_m_K2_s": {"300 K": 5.5, "600 K": 19, "900 K": 35}, "doping_at_that_power_factor_per_cm3": {"300 K": 8e+20, "600 K": 9e+20, "900 K": 9e+20}, "seebeck_coefficient_at_that_power_factor_microvolt_per_K": {"300 K": -30, "600 K": -52, "900 K": -70}, "overlap_of_these_bands_eV": 0.03}, "ground_state": {"method": "r²SCAN", "program": "dft", "energy_above_hull_meV_per_atom": 0, "magnetic_order": "none"}, "notes_on_the_results": {"notes": ["The undoped crystal's own electrons and holes change the coefficient by 10 μV/K or more up to 10²⁰ per cm³ at 300 K, up to 10²⁰ at 600 K and up to 10²⁰ at 900 K, and the second set's often at heavier doping and lower temperature too. Those values, of which some even have their sign reversed, hang on the overlap, and on giving electrons and holes the same relaxation time. r²SCAN can close a real gap. HSE06 gives these bands no gap.", "The bands have an overlap of 0.03 eV, against a gap or overlap of under 0.05 eV without spin–orbit coupling. A narrow gap or an overlap can change much with the method, and these results with it.", "Within 0.3 eV of their bottom, the conduction bands have minima at a point near k = (0.03, 0.03, 0) (4 valleys). Here k is in the reciprocal axes of the conventional cell. Valleys with a barrier of under 15 meV between them count as one.", "If the real crystal has a gap, even HSE06 may leave it too narrow or closed, since the structure was relaxed without one, which can move the bonds that set it.", "The undoped values hang on the overlap, and the coefficient above all on the assumption that electrons and holes have the same relaxation time. At 300, 600 and 900 K the two sets disagree even in its sign, so the bands alone don't settle it.", "The values without an axis are for grains of all orientations side by side. It can conduct under 5% as well along c as it does at best, so the coefficient there is of little use, and a few carriers of the other sign can set it.", "The highest power factor is sought among the dopings of 10¹⁷ to 10²¹ per cm³ that give the coefficient the carriers' own sign, and leave the Fermi level within 0.5 eV of the overlap. At 300, 600 and 900 K its coefficient is under 100 μV/K in size, so the carriers' own conduction of heat would leave a poor thermoelectric.", "The remaining notes are on the crystal's structure and ground state.", "The ground state's bands, in r²SCAN, touch or overlap only slightly, and that functional can close a real gap."]}, "run_times": {"this_property": ["r²SCAN+SOC single point with band energies, 4 runs (8 atoms, 294 k-points): from 10 s (bands at 76 k-points) to 46 s (bands at 253 k-points) on 16 vCPUs, summing to 92 s.", "BoltzTraP2, band interpolation and Boltzmann transport (8 atoms, 5 bands, 541 irreducible k-points): 15 s on 4 vCPUs (Intel Xeon).", "BoltzTraP2, band interpolation and search for valleys (8 atoms, 5 bands, 541 irreducible k-points): 16 s on 4 vCPUs (Intel Xeon).", "Together these used 27 vCPU-minutes."]}}